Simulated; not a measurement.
{"formula": "Ti2SnTaO8", "space_group": "Cmmm", "property": "Bader charges", "method": {"name": "r²SCAN+U (U = 1.4 eV on Ti), with Bader's analysis of the density", "program": "our DFT code", "known_error": "In our tests on over 100 crystals, our DFT code's and VASP's mean charges of an element differed by 0.01 e in the median, and by about 0.3 e at most, in perchlorates, where our DFT code's match a calculation with all the electrons."}, "notes": ["A Bader charge is not an oxidation state: in a salt it's usually smaller, and in an alloy it also counts how the atoms share the space.", "Our own script averages the atoms' charges, and gives any maximum of the density on a bond between two like atoms of a non-metal or metalloid to those atoms.", "The values leave out spin–orbit coupling.", "The remaining notes are on the crystal's structure and ground state.", "r²SCAN+U can choose the wrong magnetic order, or give one to a crystal that really has none.", "A U can give moments to a compound with one d electron that really has none, as it does the metal SrVO₃, and VO₂, whose ions really pair."], "caution": "The crystal's structure or ground state is in some doubt; see the notes after the results.", "structure": {"cell": {"a": 6.606, "b": 6.658, "c": 6.165}, "sites": [["Ti", "4k", 0, 0, 0.2489], ["Sn", "2b", 0.5, 0, 0], ["Ta", "2c", 0.5, 0, 0.5], ["O", "4g", 0.1933, 0, 0], ["O", "4h", 0.2, 0, 0.5], ["O", "8n", 0, 0.3004, 0.2602]], "relaxed_in": "r²SCAN+U (U = 1.4 eV on Ti)", "starting_structure": "a calculated one from the Alexandria database"}, "values": {"mean_charges_e": {"Ti": 2.29, "Sn": 2.59, "Ta": 3.06, "O": -1.28}, "mean_basin_volumes_Å3": {"Ti": 7.5, "Sn": 9.9, "Ta": 8.9, "O": 12.7}}, "ground_state": {"method": "r²SCAN+U", "program": "our DFT code", "energy_above_hull_meV_per_atom": 66, "magnetic_order": "antiferromagnetic"}, "notes_on_the_results": {"notes": ["The remaining notes are on the crystal's structure and ground state.", "In its magnetic order, a distortion shifts atoms by up to 0.07 Å, which is averaged out in the structure that is given."]}, "run_times": {"this_property": ["Our DFT code, r²SCAN+U single point with Bader charges (48 atoms, 80 k-points, spin-polarised): 2.6 min on 16 vCPUs (Intel Xeon)."]}}